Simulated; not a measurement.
{"formula": "AgTi(SO4)2", "space_group": "C2/m", "property": "magnetic ground state among collinear orders", "method": {"name": "r²SCAN+U (U = 1.4 eV on Ti)", "program": "dft", "known_error": "On oxides and halides with a U in our tests, it told rightly whether a magnet has a net moment or is an antiferromagnet in 158 of 184, missed measured ordered moments by 0.3 μB on average, and gave an order to 10 of 11 that really have none. Its competing phases and elements may have used any of our builds. Put on one zero, their energies agreed within 0.13 meV per atom in nine of ten, but about one magnetic run in fifty ended in another state."}, "notes": ["The moments are spins alone, and a site's is that within a sphere whose radius is about 0.4 of its atom's shortest bond.", "A U can give moments to a compound with one d electron that really has none, as it does the metal SrVO₃, and VO₂, whose ions really pair."], "caution": "Some of these results are doubtful; see the notes after them.", "values": {"magnetic_order": "antiferromagnetic", "kind_of_order_is_decided_in_this_method": true, "net_moment_μB_per_formula_unit": 0.0, "site_moments_μB": {"Ti": [0.73, -0.73]}, "list_of_orders": [{"order": "the ground state's order (spins opposed in half of the Ti–Ti pairs at 4.89 Å and none at 7.24 Å)", "energy_meV_per_magnetic_atom": -0.7}, {"order": "spins opposed in half of the Ti–Ti pairs at 4.89 Å and all at 7.24 Å", "energy_meV_per_magnetic_atom": -0.7}, {"order": "parallel spins", "energy_meV_per_magnetic_atom": 0}, {"order": "spins opposed in none of the Ti–Ti pairs at 4.89 Å and all at 7.24 Å", "energy_meV_per_magnetic_atom": 0.0}, {"order": "spins opposed in all of the Ti–Ti pairs at 4.89 Å and all at 7.24 Å", "energy_meV_per_magnetic_atom": 0.7}]}, "structure": {"cell": {"a": 8.233, "b": 5.297, "c": 7.236, "beta": 90.23}, "sites": [["Ag", "2a", 0, 0, 0], ["Ti", "2c", 0, 0, 0.5], ["S", "4i", 0.3528, 0, 0.2815], ["O", "4i", 0.2378, 0, 0.4388], ["O", "4i", 0.2749, 0, 0.1025], ["O", "8j", 0.0413, 0.2718, 0.6989]], "relaxed_in": "r²SCAN+U (U = 1.4 eV on Ti)", "starting_structure": "a calculated one from the Alexandria database"}, "ground_state": {"method": "r²SCAN+U", "program": "dft", "energy_above_hull_meV_per_atom": 16}, "notes_on_the_results": {"notes": ["By their coarse meshes of k-points, the list's energies can be several meV off.", "Spins are opposed in half of the Ti–Ti pairs at 4.89 Å and in all at 5.30 Å. The spins form alternating (110) layers, 4.5 Å apart.", "This is the lowest state found from 11 collinear starts. The list's distances and energies, per Ti, are from rougher runs with fewer k-points, on the structure relaxed from parallel spins. With the full k-points, and relaxed only where that promised a gain, this state lies 0.7 meV per Ti below parallel spins. Relaxing this order promised next to no gain, so its structure is the one to which the parallel start relaxed. The list leaves out further states, from +0.7 up.", "The electrons with a U may settle in several states, and this is the lowest that a search found in this cell."]}}